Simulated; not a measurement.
{"series": "Core levels after adsorption of the compounds M(NMe2)4 on hydroxylated monoclinic ZrO₂(-111), with 4.5 bridging OH per nm²", "what_changes": "the central atom M", "about": "These values are gathered from the members' own records, and the series may have further members that aren't given here. A pair of members is compared in the methods that have both. The methods disagree on it if two put it in opposite orders, each by more than any stated margin, and it's otherwise too close to tell if one is within that margin. Signs are counted likewise. A percentage is null where the mean size is within the margin. Agreement between methods doesn't show that they're right.", "quantities": [{"quantity": "shift of the named atom's line from the free molecule's, in eV", "methods_and_checks": ["Plane-wave PAW DFT in VASP 6.6.1, as the difference of total energies with and without a core hole, corrected on a surface for the hole's periodic images. Each functional takes the same structure, which r²SCAN+rVV10 in our DFT code relaxed, mostly from a learned potential's proposal. Each element's binding energies are tied to one measured line, so the functionals' agreement on their size shows little, and it's their changes between members that test them. The runs have a frozen core, and on our test molecules r²SCAN's 2p shifts of Al, Si, P and S were on average 6 to 7% larger than all-electron PySCF's, by up to 0.6 eV, and some metals' were off by as large a share or more. A small shift whose initial- and final-state parts nearly cancel can be off by a larger one. A member with unlike atoms of an element gives the sort that its note names. Unless the quantity names an element, that atom can be of another element from one member to the next, as the one that binds comes first. Outside metals each face has its own zero, its vacuum level, so a change of binding energy between faces includes that of their potentials, and spectra wouldn't show it as it stands. Members can differ in their site and coverage, and their own records have the known errors."], "members": [{"member": "Ti(NMe2)4", "note": "2p3/2 of Ti in Ti(NMe2)4, bonded to 4 N, and to O of the surface; counted from free Ti(NMe2)4's Ti bonded to 4 N; its own record has a doubt; its sort is unchecked against measurements", "r²SCAN": 0.32, "HSE06": 0.35, "PBEsol": 0.3}, {"member": "Zr(NMe2)4", "note": "3d5/2 of Zr in Zr(NMe2)4, bonded to 4 N, and to 2 O of the surface; counted from free Zr(NMe2)4's Zr bonded to 4 N; its sort is unchecked against measurements", "r²SCAN": 0.35, "HSE06": 0.35, "PBEsol": 0.32}, {"member": "Sn(NMe2)4", "note": "3d5/2 of Sn in Sn(NMe2)4, bonded to 4 N, and to O of the surface; counted from free Sn(NMe2)4's Sn bonded to 4 N; its sort is unchecked against measurements", "r²SCAN": -0.48, "HSE06": -0.46, "PBEsol": -0.55}, {"member": "Hf(NMe2)4", "note": "4f7/2 of Hf in Hf(NMe2)4, bonded to 4 N, and to 2 O of the surface; counted from free Hf(NMe2)4's Hf bonded to 4 N; its sort is unchecked against measurements", "r²SCAN": 0.26, "HSE06": 0.26, "PBEsol": 0.22}], "agreement": {"all methods": {"on_each_member's_sign": {"agree": 4, "disagree": 0}, "on_each_pair's_order": {"agree": 3, "disagree": 0, "too_close_to_tell": 3}}, "HSE06 against r²SCAN": {"on_each_member's_sign": {"agree": 4, "disagree": 0}, "on_each_pair's_order": {"agree": 3, "disagree": 0, "too_close_to_tell": 3}, "mean_difference": 0.0125, "mean_absolute_difference_as_percent_of_the_mean_size": 3.5, "mean_absolute_difference_in_changes_between_members_as_percent_of_their_mean_size": 4.3}, "PBEsol against r²SCAN": {"on_each_member's_sign": {"agree": 4, "disagree": 0}, "on_each_pair's_order": {"agree": 3, "disagree": 0, "too_close_to_tell": 3}, "mean_difference": -0.04, "mean_absolute_difference_as_percent_of_the_mean_size": 11.3, "mean_absolute_difference_in_changes_between_members_as_percent_of_their_mean_size": 6.3}}}, {"quantity": "N 1s binding energy from the clean face's vacuum level, in eV", "methods_and_checks": ["Plane-wave PAW DFT in VASP 6.6.1, as the difference of total energies with and without a core hole, corrected on a surface for the hole's periodic images. Each functional takes the same structure, which r²SCAN+rVV10 in our DFT code relaxed, mostly from a learned potential's proposal. Each element's binding energies are tied to one measured line, so the functionals' agreement on their size shows little, and it's their changes between members that test them. The runs have a frozen core, and on our test molecules r²SCAN's 2p shifts of Al, Si, P and S were on average 6 to 7% larger than all-electron PySCF's, by up to 0.6 eV, and some metals' were off by as large a share or more. A small shift whose initial- and final-state parts nearly cancel can be off by a larger one. A member with unlike atoms of an element gives the sort that its note names. Unless the quantity names an element, that atom can be of another element from one member to the next, as the one that binds comes first. Outside metals each face has its own zero, its vacuum level, so a change of binding energy between faces includes that of their potentials, and spectra wouldn't show it as it stands. Members can differ in their site and coverage, and their own records have the known errors."], "members": [{"member": "Ti(NMe2)4", "note": "1s of N in Ti(NMe2)4, bonded to 2 C and Ti, and to Zr of the surface; the mean of 1 at 402.54 and 1 at 402.88 in r²SCAN; its own record has a doubt; its sort is unchecked against measurements", "r²SCAN": 402.71, "HSE06": 402.8, "PBEsol": 402.88}, {"member": "Zr(NMe2)4", "note": "1s of N in Zr(NMe2)4, bonded to 2 C and Zr, and to Zr of the surface; its sort is unchecked against measurements", "r²SCAN": 402.39, "HSE06": 402.47, "PBEsol": 402.57}, {"member": "Sn(NMe2)4", "note": "1s of N in Sn(NMe2)4, bonded to 2 C and Sn, and to Zr of the surface; its sort is unchecked against measurements", "r²SCAN": 402.91, "HSE06": 403.02, "PBEsol": 403.05}, {"member": "Hf(NMe2)4", "note": "1s of N in Hf(NMe2)4, bonded to 2 C and Hf, and to Zr of the surface; its sort is unchecked against measurements", "r²SCAN": 402.41, "HSE06": 402.48, "PBEsol": 402.6}], "agreement": {"all methods": {"on_each_member's_sign": {"agree": 4, "disagree": 0}, "on_each_pair's_order": {"agree": 5, "disagree": 0, "too_close_to_tell": 1}}, "HSE06 against r²SCAN": {"on_each_member's_sign": {"agree": 4, "disagree": 0}, "on_each_pair's_order": {"agree": 5, "disagree": 0, "too_close_to_tell": 1}, "mean_difference": 0.0875, "mean_absolute_difference_as_percent_of_the_mean_size": 0.0, "mean_absolute_difference_in_changes_between_members_as_percent_of_their_mean_size": 7.0}, "PBEsol against r²SCAN": {"on_each_member's_sign": {"agree": 4, "disagree": 0}, "on_each_pair's_order": {"agree": 5, "disagree": 0, "too_close_to_tell": 1}, "mean_difference": 0.17, "mean_absolute_difference_as_percent_of_the_mean_size": 0.0, "mean_absolute_difference_in_changes_between_members_as_percent_of_their_mean_size": 8.6}}}, {"quantity": "C 1s binding energy from the clean face's vacuum level, in eV", "methods_and_checks": ["Plane-wave PAW DFT in VASP 6.6.1, as the difference of total energies with and without a core hole, corrected on a surface for the hole's periodic images. Each functional takes the same structure, which r²SCAN+rVV10 in our DFT code relaxed, mostly from a learned potential's proposal. Each element's binding energies are tied to one measured line, so the functionals' agreement on their size shows little, and it's their changes between members that test them. The runs have a frozen core, and on our test molecules r²SCAN's 2p shifts of Al, Si, P and S were on average 6 to 7% larger than all-electron PySCF's, by up to 0.6 eV, and some metals' were off by as large a share or more. A small shift whose initial- and final-state parts nearly cancel can be off by a larger one. A member with unlike atoms of an element gives the sort that its note names. Unless the quantity names an element, that atom can be of another element from one member to the next, as the one that binds comes first. Outside metals each face has its own zero, its vacuum level, so a change of binding energy between faces includes that of their potentials, and spectra wouldn't show it as it stands. Members can differ in their site and coverage, and their own records have the known errors."], "members": [{"member": "Ti(NMe2)4", "note": "1s of C in Ti(NMe2)4, bonded to 3 H and N; its own record has a doubt; its sort is unchecked against measurements", "r²SCAN": 289.99, "HSE06": 290.0, "PBEsol": 289.96}, {"member": "Zr(NMe2)4", "note": "1s of C in Zr(NMe2)4, bonded to 3 H and N; the mean of 7 at 289.86 and 1 at 290.55 in r²SCAN; its sort is unchecked against measurements", "r²SCAN": 289.95, "HSE06": 289.97, "PBEsol": 289.92}, {"member": "Sn(NMe2)4", "note": "1s of C in Sn(NMe2)4, bonded to 3 H and N; its sort is unchecked against measurements", "r²SCAN": 289.77, "HSE06": 289.8, "PBEsol": 289.73}, {"member": "Hf(NMe2)4", "note": "1s of C in Hf(NMe2)4, bonded to 3 H and N; its sort is unchecked against measurements", "r²SCAN": 289.85, "HSE06": 289.87, "PBEsol": 289.82}], "agreement": {"all methods": {"on_each_member's_sign": {"agree": 4, "disagree": 0}, "on_each_pair's_order": {"agree": 3, "disagree": 0, "too_close_to_tell": 3}}, "HSE06 against r²SCAN": {"on_each_member's_sign": {"agree": 4, "disagree": 0}, "on_each_pair's_order": {"agree": 3, "disagree": 0, "too_close_to_tell": 3}, "mean_difference": 0.02, "mean_absolute_difference_as_percent_of_the_mean_size": 0.0, "mean_absolute_difference_in_changes_between_members_as_percent_of_their_mean_size": 7.9}, "PBEsol against r²SCAN": {"on_each_member's_sign": {"agree": 4, "disagree": 0}, "on_each_pair's_order": {"agree": 3, "disagree": 0, "too_close_to_tell": 3}, "mean_difference": -0.0325, "mean_absolute_difference_as_percent_of_the_mean_size": 0.0, "mean_absolute_difference_in_changes_between_members_as_percent_of_their_mean_size": 3.9}}}, {"quantity": "shift from the substrate's own line, of a surface atom that the species has changed, in eV", "methods_and_checks": ["Plane-wave PAW DFT in VASP 6.6.1, as the difference of total energies with and without a core hole, corrected on a surface for the hole's periodic images. Each functional takes the same structure, which r²SCAN+rVV10 in our DFT code relaxed, mostly from a learned potential's proposal. Each element's binding energies are tied to one measured line, so the functionals' agreement on their size shows little, and it's their changes between members that test them. The runs have a frozen core, and on our test molecules r²SCAN's 2p shifts of Al, Si, P and S were on average 6 to 7% larger than all-electron PySCF's, by up to 0.6 eV, and some metals' were off by as large a share or more. A small shift whose initial- and final-state parts nearly cancel can be off by a larger one. A member with unlike atoms of an element gives the sort that its note names. Unless the quantity names an element, that atom can be of another element from one member to the next, as the one that binds comes first. Outside metals each face has its own zero, its vacuum level, so a change of binding energy between faces includes that of their potentials, and spectra wouldn't show it as it stands. Members can differ in their site and coverage, and their own records have the known errors."], "members": [{"member": "Ti(NMe2)4", "note": "3d5/2 of surface Zr bonded to 6 O, and to N of the species; its own record has a doubt; its sort is unchecked against measurements", "r²SCAN": -0.28, "HSE06": -0.28, "PBEsol": -0.28}, {"member": "Zr(NMe2)4", "note": "3d5/2 of surface Zr bonded to 6 O, and to N of the species; the mean of 1 at -0.09 and 1 at 0.24 in r²SCAN; its sort is unchecked against measurements", "r²SCAN": 0.07, "PBEsol": 0.06}, {"member": "Sn(NMe2)4", "note": "3d5/2 of surface Zr bonded to 6 O, and to N of the species; its own record has a doubt; its sort is unchecked against measurements. Its energy was slow to settle, probably as electrons drifted into a level that the hole pulls down, so every functional's value may include some or all of that transfer.", "HSE06": -0.05, "PBEsol": -0.09}, {"member": "Hf(NMe2)4", "note": "3d5/2 of surface Zr bonded to 6 O, and to N of the species; the mean of 1 at -0.08 and 1 at 0.23 in r²SCAN; its sort is unchecked against measurements", "r²SCAN": 0.07, "PBEsol": 0.06}]}]}